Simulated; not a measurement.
{"formula": "Ti2Ta2C3", "space_group": "C2/m", "property": "electric field gradients and quadrupole couplings", "method": {"name": "r²SCAN", "program": "dft", "known_error": "In our tests on 74 crystals, 83 quadrupole couplings of various elements lay typically 10% from the measured ones, and within 25% four times in five, though small ones can be far off."}, "notes": ["The gradients are for atoms at rest. Vzz is the tensor's principal value of largest size. A coupling is the size of eQVzz/h, for the isotope's tabulated quadrupole moment Q (Stone, IAEA, INDC(NDS)-0833, 2021). A site's number counts its element's sites in the structure's order.", "Spin–orbit coupling is left out, which can move the gradients at and beside Ta. In our tests it moved some heavy elements' by next to nothing, and Bi's in Bi₂Se₃ by over half."], "caution": "Some of these results are doubtful; see the notes after them.", "structure": {"cell": {"a": 10.176, "b": 3.112, "c": 5.352, "beta": 99.86}, "sites": [["Ti", "4i", 0.3739, 0, 0.1131], ["Ta", "4i", 0.1303, 0, 0.366], ["C", "2a", 0, 0, 0], ["C", "4i", 0.2509, 0, 0.7519]], "relaxed_in": "r²SCAN", "starting_structure": "a calculated one from the Alexandria database"}, "values": {"sites": {"Ti": {"Vzz_1e21_V_per_m2": 1.81, "asymmetry": 0.29, "Vzz_axis": "towards a neighbouring C", "isotope": "49Ti", "quadrupole_coupling_size_MHz": 10.8, "highest_NQR_line_MHz": 2.3}, "Ta": {"Vzz_1e21_V_per_m2": -23.8, "asymmetry": 0.17, "isotope": "181Ta", "quadrupole_coupling_size_MHz": 1826, "highest_NQR_line_MHz": 390}, "C1": {"Vzz_1e21_V_per_m2": -0.96, "asymmetry": 0.57}, "C2": {"Vzz_1e21_V_per_m2": 0.45, "asymmetry": 0.34}}}, "ground_state": {"method": "r²SCAN", "program": "dft", "energy_above_hull_meV_per_atom": 50, "magnetic_order": "none"}, "notes_on_the_results": {"notes": ["At Ta, C1 and C2, a coarser mesh of k-points may change the gradient by up to a quarter, or by 0.04 × 10²¹ V/m² where it is small.", "The remaining notes are on the crystal's structure and ground state.", "Another structure of this formula, one from Alexandria in space group C2/m too but with its atoms arranged differently, lies 29 meV per atom below the crystal."]}, "run_times": {"this_property": ["r²SCAN single point with electric field gradients, 2 runs (7 atoms): 11 s (2,400 k-points) and 17 s (5,120 k-points) on 16 vCPUs (AMD EPYC)."]}}